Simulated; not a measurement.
{"formula": "HfNbB4", "space_group": "P6/mmm", "property": "orbital make-up of the electronic states", "method": {"name": "r²SCAN, with Löwdin's projections of the states", "program": "our DFT code", "known_error": "In our tests on 61 crystals, our DFT code and VASP agreed within 0.05 eV on a centre and 1 point on a share nine times in ten, but another choice of orbitals often changes a share by 10 to 60% of itself, and typically moves a centre by 0.1 eV, or by 0.3 for an early metal's d and 0.7 for a metal's p."}, "notes": ["Our DFT code projects the states on free atoms' orbitals, made orthogonal by Löwdin's method, and our own script averages over energy, so counts and shares are approximate.", "A shell's centre is the mean energy of the middle 80% of its filled states, over all its element's atoms, and its marks are the means around their 10% and 90% points. Its count includes its share of the bonds, so a formally empty shell has one too.", "Energies are from the Fermi level, and states are counted down to −17 eV. A shell may have gaps between its marks, so its centre is a mean and needn't be a level. Weight in a distant band can pull a mark far out, and the centre too.", "Densities of states are of both spins, and are converged to about 5%, except beside narrow peaks and in dips. Those at the Fermi level are averaged over about 0.1 eV, so beside a steep edge they take in its tail.", "The rest of the states lies in shells that aren't named, such as most elements' outer s, or in no orbital, as between the atoms. Most metals' empty p shells aren't projected on, so their neighbours' counts and shares take in part of that weight.", "These states are calculated without spin–orbit coupling, which would split Hf 5d."], "structure": {"cell": {"a": 3.12, "c": 6.788}, "sites": [["Hf", "1a", 0, 0, 0], ["Nb", "1b", 0, 0, 0.5], ["B", "4h", "1/3", "2/3", 0.2543]], "relaxed_in": "r²SCAN", "starting_structure": "a calculated one from the Alexandria database"}, "values": {"filled_shells": {"Hf 5d": {"electrons_per_atom": 3.0, "centre_eV": -4.71, "lower_mark_eV": -10.6, "upper_mark_eV": -1.4}, "Nb 4d": {"electrons_per_atom": 4.1, "centre_eV": -4.49, "lower_mark_eV": -9.8, "upper_mark_eV": -1.0}, "B 2p": {"electrons_per_atom": 2.5, "centre_eV": -5.92, "lower_mark_eV": -10.6, "upper_mark_eV": -3.2}}, "states_at_the_fermi_level_per_eV_per_atom": 0.22, "mean_states_per_eV_per_atom_in_ranges_from_the_fermi_level": {"−1.5 to 0 eV": 0.13, "−0.3 to 0 eV": 0.2, "0 to 0.3 eV": 0.25, "0 to 1.5 eV": 0.33}, "shares_at_the_fermi_level_percent": {"Nb 4d": 49, "B 2p": 25, "Hf 5d": 23, "the rest": 3}, "states_at_the_fermi_level_per_eV_per_atom_of_its_element": {"Hf 5d": 0.3, "Nb 4d": 0.65, "B 2p": 0.084}}, "ground_state": {"method": "r²SCAN", "program": "our DFT code", "energy_above_hull_meV_per_atom": 0, "magnetic_order": "none"}, "notes_on_the_results": {"notes": ["Within 1.5 eV of the Fermi level the density of states, per eV and atom and averaged over about 0.1 eV, is highest (0.43) at the upper end of that range. Within 1.5 eV of the Fermi level it is lowest (0.044) at −1.35 eV."]}, "run_times": {"this_property": ["Our DFT code, r²SCAN single point with density of states (6 atoms, 1,014 k-points, 5,760-point k-mesh for the density of states): 27 s on 4 vCPUs (AMD EPYC)."]}}